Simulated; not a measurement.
{"formula": "Nb4W2Ge3C3", "space_group": "C2/c", "property": "electric field gradients and quadrupole couplings", "method": {"name": "r²SCAN", "program": "dft", "known_error": "In our tests on 74 crystals, 83 quadrupole couplings of various elements lay typically 10% from the measured ones, and within 25% four times in five, though small ones can be far off."}, "notes": ["The gradients are for atoms at rest. Vzz is the tensor's principal value of largest size. A coupling is the size of eQVzz/h, for the isotope's tabulated quadrupole moment Q (Stone, IAEA, INDC(NDS)-0833, 2021). A site's number counts its element's sites in the structure's order.", "Spin–orbit coupling is left out, which can move the gradients at and beside W. In our tests it moved some heavy elements' by next to nothing, and Bi's in Bi₂Se₃ by over half.", "We haven't compared a gradient at W with measurement, so the known error doesn't cover it."], "caution": "Some of these results are doubtful; see the notes after them.", "values": {"sites": {"Nb1": {"Vzz_1e21_V_per_m2": 1.44, "asymmetry": 0.48, "Vzz_axis": "towards a neighbouring C", "isotope": "93Nb", "quadrupole_coupling_size_MHz": 11.1, "highest_NQR_line_MHz": 1.82}, "Nb2": {"Vzz_1e21_V_per_m2": 1.25, "asymmetry": 0.12, "Vzz_axis": "towards a neighbouring C", "isotope": "93Nb", "quadrupole_coupling_size_MHz": 9.7, "highest_NQR_line_MHz": 1.61}, "W": {"Vzz_1e21_V_per_m2": -4.29, "asymmetry": 0.33}, "Ge1": {"Vzz_1e21_V_per_m2": -11.7, "asymmetry": 0.36, "isotope": "73Ge", "quadrupole_coupling_size_MHz": 55.6, "highest_NQR_line_MHz": 9.17}, "Ge2": {"Vzz_1e21_V_per_m2": -11.9, "asymmetry": 0.4, "isotope": "73Ge", "quadrupole_coupling_size_MHz": 56.3, "highest_NQR_line_MHz": 9.26}, "C1": {"Vzz_1e21_V_per_m2": -0.7, "asymmetry": 0.07}, "C2": {"Vzz_1e21_V_per_m2": -0.21, "asymmetry": 0.82}}}, "structure": {"cell": {"a": 9.68, "b": 5.597, "c": 12.773, "beta": 104.61}, "sites": [["Nb", "8f", 0.1152, 0.0813, 0.0972], ["Nb", "8f", 0.2168, 0.0851, 0.4027], ["W", "8f", 0.0579, 0.4148, 0.917], ["Ge", "4e", 0, 0.8912, 0.25], ["Ge", "8f", 0.1547, 0.429, 0.2507], ["C", "4c", 0.25, 0.25, 0], ["C", "8f", 0.0842, 0.2476, 0.4999]], "relaxed_in": "r²SCAN", "starting_structure": "a calculated one from the Open Quantum Materials Database"}, "ground_state": {"method": "r²SCAN", "program": "dft", "energy_above_hull_meV_per_atom": 60, "magnetic_order": "none"}, "notes_on_the_results": {"notes": ["By Löwdin's projections, Nb1's d orbitals hold 4.21 electrons, and dxy + dx²−y² − (dxz + dyz)/2 − dz² is +0.08, with z along the axis of Vzz; Nb2's d orbitals hold 4.21 electrons, and dxy + dx²−y² − (dxz + dyz)/2 − dz² is +0.08, with z along the axis of Vzz. These counts move charge from anions to cations, so they compare only between sites with like neighbours, and to about 0.03 electron. A positive imbalance makes Vzz more positive, but uneven p orbitals, which aren't counted, often outweigh it.", "At W, Ge1, Ge2, C1 and C2, a coarser mesh of k-points may change the gradient by up to a quarter, or by 0.04 × 10²¹ V/m² where it is small.", "Where the asymmetry is near 1, Vzz's sign and axis say little."]}, "run_times": {"this_property": ["r²SCAN single point with electric field gradients, 2 runs (24 atoms): 52 s (288 k-points) and 64 s (576 k-points) on 16 vCPUs (Intel Xeon).", "r²SCAN single point (24 atoms, 288 k-points): 61 s on 16 vCPUs (Intel Xeon).", "Together these used 47 vCPU-minutes."]}}